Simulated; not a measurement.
{"formula": "CsTlCO3", "space_group": "C2/m", "property": "relaxed structure and formation energy", "method": {"name": "r²SCAN", "program": "our DFT code", "known_error": "On oxides and halides in our tests, it missed measured formation enthalpies by 0.07 eV per atom and volumes by 1% on average. Its competing phases and elements may have used any of our builds. Put on one zero, their energies agreed within 0.13 meV per atom in nine of ten, but about one magnetic run in fifty ended in another state."}, "notes": ["The values with spin–orbit coupling rest on a further run, with no atom moved. All the others leave it out. In our tests on six compounds, our DFT code and VASP differed by 0.01 eV per atom on average in the coupling's effect on the formation energy.", "The hull is built from a list of measured and predicted phases of these elements, in the same method. Most of those were relaxed by a learned potential and then loosely by DFT, which in a few left the potential's cell as it was.", "Without spin–orbit coupling, which lowers free atoms of Tl, Pb, Bi and Po, the cohesive energy is too high.", "A label such as O1 counts that element's sites, in the structure's order.", "The formation energy is relative to bcc Cs, hcp Tl, graphite and O₂ molecules.", "Our list of phases has no other structure of this formula, so none was compared.", "The gap in r²SCAN is typically 20 to 30% too narrow, by our tests."], "values": {"formation_energy_eV_per_atom": -1.563, "energy_above_hull_meV_per_atom": 0, "cohesive_energy_eV_per_atom": 4.71, "band_gap_eV": 3.5, "gap_is_direct": false, "least_direct_gap_eV": 3.54, "density_g_per_cm3": 5.1, "volume_Å3_per_atom": 21.56, "magnetic_order": "none", "formation_energy_with_spin_orbit_eV_per_atom": -1.539, "band_gap_with_spin_orbit_eV": 3.42, "least_direct_gap_with_spin_orbit_eV": 3.44, "dimensions_of_bonding": 3, "is_polar": false, "nearest_neighbours_Å": {"C–O": 1.27, "Tl–O": 2.54, "Cs–O": 3.01}, "neighbours": {"Cs": "7 O at 3.01 to 3.27 Å", "Tl": "4 O (2 at 2.54 and 2 at 2.63 Å) [TlO₄, all to one side, with angles of 50, 74, 76 and 104°]", "C": "3 O (1 at 1.27 and 2 at 1.30 Å)", "O1": "1 C at 1.27 Å and 3 Cs (1 at 3.01 and 2 at 3.14 Å)", "O2": "1 C at 1.30 Å, 2 Tl at 2.54 and 2.63 Å and 2 Cs at 3.13 and 3.27 Å"}, "shortest_distances_of_other_pairs_Å": {"Cs–C": 3.55, "Cs–Tl": 3.78}, "lowest_mixture_of_other_formulas": [{"formula": "Cs2CO3", "space_group": "P2_1/c", "share_of_atoms": 0.5, "formation_energy_eV_per_atom": -1.882, "structure_is_from": "the Materials Project"}, {"formula": "Tl2CO3", "space_group": "C2/m", "share_of_atoms": 0.5, "formation_energy_eV_per_atom": -1.226, "structure_is_from": "the Materials Project"}], "energy_above_that_mixture_meV_per_atom": -9}, "structure": {"cell": {"a": 13.872, "b": 5.341, "c": 8.811, "beta": 127.58}, "sites": [["Cs", "4i", 0.0854, 0, 0.2826], ["Tl", "4i", 0.3343, 0, 0.2261], ["C", "4i", 0.3285, 0, 0.8774], ["O", "4i", 0.2912, 0, 0.7055], ["O", "8j", 0.1524, 0.2914, 0.031]], "relaxed_in": "r²SCAN", "before_relaxation": {"source": "a calculated one, made by putting other elements into a structure from the Materials Project or the Crystallography Open Database and relaxing it with the learned potential PET-OMat", "space_group": "C2/m", "cell": {"a": 14.324, "b": 5.451, "c": 8.943, "beta": 127.35}, "sites": [["Cs", "4i", 0.0875, 0, 0.279], ["Tl", "4i", 0.335, 0, 0.2217], ["C", "4i", 0.3278, 0, 0.8721], ["O", "4i", 0.2923, 0, 0.7015], ["O", "8j", 0.1539, 0.2934, 0.0371]]}}, "notes_on_the_results": {"notes": ["DFT reaches this structure both by itself and after a learned potential has taken the relaxation's first steps. No distortion of lower symmetry was looked for, except any that an order of spins or orbitals brings, so the crystal may be unstable against one.", "Through its 4 O, Tl shares edges with 2 Tl and 1 C, and corners with 2 C. Through its 3 O, C shares an edge with 1 Tl, and corners with 2 Tl. That count leaves out Cs.", "No moments survive from a start with parallel spins.", "The band gap is indirect, from the zone-boundary point k = (1, 0, −0.5) to a point near k = (0, 0.49, 0). The least direct gap lies at a point near k = (0, 0.47, 0). Here k is in the reciprocal axes of the conventional cell."]}, "run_times": {"relaxation_and_ground_state": ["Our DFT code, r²SCAN single point, 4 runs (12 atoms): from 13 s (24 k-points) to 29 s (45 k-points, spin-polarised) on 4 vCPUs (Intel Xeon), summing to 81 s.", "Our DFT code, r²SCAN relaxation (12 atoms, 45 k-points, 8 steps): 7 s on 16 vCPUs (AMD EPYC).", "Our DFT code, r²SCAN relaxation (12 atoms, 24 k-points, 7 steps): 17 s on 4 vCPUs (Intel Xeon).", "Our DFT code, r²SCAN single point with band energies (12 atoms, 45 k-points, bands at 91 k-points): 9 s on 16 vCPUs (Intel Xeon).", "Our DFT code, r²SCAN single point with band energies, 2 runs (12 atoms, 45 k-points): 13 s (bands at 15 k-points) and 34 s (bands at 49 k-points) on 4 vCPUs (Intel Xeon).", "Our DFT code, r²SCAN+SOC single point with band energies (12 atoms, 24 k-points, bands at 13 k-points): 12 s on 16 vCPUs (Intel Xeon).", "Together these used 17 vCPU-minutes."]}}